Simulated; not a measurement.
{"formula": "MnAl2I2Br6", "space_group": "C2/m", "property": "effective masses", "method": {"name": "r²SCAN+U+rVV10 without spin–orbit coupling or phonons, as the bare bands' conductivity masses, averaged over each edge's carriers at 300 K", "program": "The DFT code and BoltzTraP2 26.3.1"}, "notes": ["A carrier's mass is the harmonic mean over directions.", "The distance to the next band is the least at one k-point, among the states within 0.1 eV of the edge.", "Spin–orbit coupling on its heavy atoms can change the masses markedly.", "The moments are held in their order, which a real crystal may have lost at 300 K. Another order, even of nearly the same energy, can halve or double a heavy mass.", "Values are capped at 50 mₑ. A heavier mass is only rough, and the interpolation's noise can make it far too light.", "These masses can depend strongly on the U, and with the same U two codes differed by a quarter in one of our tests. Real carriers in such a crystal may hop as small polarons, which are left out.", "The remaining notes are on the crystal's structure and ground state.", "In our tests on five chlorides and bromides, the gap in r²SCAN with a U was up to 1.5 eV too narrow.", "With spin–orbit coupling a gap in r²SCAN+U+rVV10 is usually too narrow, so it needn't be nearer the real one than the gap without.", "r²SCAN+U+rVV10 can choose the wrong magnetic order, or give one to a crystal that really has none."], "caution": "Some of these results are doubtful; see the notes after them.", "structure": {"cell": {"a": 13.672, "b": 8.251, "c": 6.596, "beta": 92.17}, "sites": [["Mn", "2a", 0, 0, 0], ["Al", "4i", 0.1744, 0, 0.637], ["I", "4i", 0.1811, 0, 0.2523], ["Br", "4i", 0.3324, 0, 0.7545], ["Br", "8j", 0.0833, 0.2193, 0.7567]], "relaxed_in": "r²SCAN+U+rVV10 (U = 1.7 eV on Mn)", "starting_structure": "a calculated one from the Open Quantum Materials Database"}, "values": {"electron_mass_mₑ": 30, "electron_masses_by_direction_mₑ": {"along b": 21, "at 19° from [101]": 24, "at 19° from [10−1]": "over 50"}, "electron_density_of_states_mass_mₑ": 9.4, "effective_density_of_conduction_states_at_300_K_per_cm3": 7.2e+20, "distance_to_the_next_conduction_band_of_its_spin_eV": 0.07, "hole_mass_mₑ": 6.6, "hole_masses_by_direction_mₑ": {"along b": 3.4, "at 15° from a": 7.9, "at 15° from the normal to the ab plane": 28}, "hole_density_of_states_mass_mₑ": 9.1, "effective_density_of_valence_states_at_300_K_per_cm3": 6.9e+20, "distance_to_the_next_valence_band_of_its_spin_eV": 0.0}, "ground_state": {"method": "r²SCAN+U+rVV10", "program": "dft", "energy_above_hull_meV_per_atom": 21, "magnetic_order": "antiferromagnetic"}, "notes_on_the_results": {"notes": ["Electrons: 20.8 mₑ along b, 23.9 at 19° from [101] and 95 at 19° from [10−1], with a harmonic mean of 29.9. Their density-of-states mass, with all bands and valleys, is 9.38 mₑ. At the edge's own wavevector, the next band of its spin lies 0.19 eV higher. Among the states within 0.1 eV of the edge, that vertical distance falls to about 0.07 eV.", "The magnetic cell is twice as large as the crystal's primitive cell. That folds the bands, so the next band can be the same one, brought from another wavevector.", "The interpolation failed our checks on a uniform k-mesh of 75 points, so these masses are from one of 240, with any finer points near the band edges.", "The remaining notes are on the crystal's structure and ground state.", "The crystal's relaxation moved far from the starting structure."], "on_the_method": {"known_error": "We have no test on magnets or on bands as narrow as its electrons' and holes', whose masses depend strongly on the functional and the U, and whose real carriers often hop as small polarons."}}, "run_times": {"this_property": ["r²SCAN+U+rVV10 single point with band energies, 16 runs (22 atoms, 48 k-points, spin-polarised): from 8 s (bands at 1 k-point) to 3.6 min (bands at 374 k-points) on 16 vCPUs, summing to 24 min.", "BoltzTraP2, band interpolation and Boltzmann transport (22 atoms, 22 bands, 486 irreducible k-points): 14 s on 4 vCPUs (Intel Xeon).", "BoltzTraP2, band interpolation and Boltzmann transport (22 atoms, 22 bands, 1,639 irreducible k-points): 58 s on 32 vCPUs (AMD EPYC).", "Together these used 6.9 vCPU-hours."]}}